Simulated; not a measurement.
{"formula": "CuNbO3", "space_group": "C2/m", "property": "surface energy and band edges", "of": {"face": "(1 1 0)", "termination": "O, with O at 0.98 Å and NbO at 1.36 Å beneath it as cut"}, "method": {"name": "r²SCAN on a slab, with HSE06 for the band edges that are marked so", "program": "dft", "known_error": "In our tests on ten faces, ionisation energies were on average 0.4 eV off in HSE06 and 0.8 in r²SCAN, and up to 1.1 and 1.7 too low (MgO), and seven faces' affinities 0.3 and 0.4 eV off on average, and up to 0.9 and 1.2; the surface energy is untested."}, "notes": ["The cut breaks 4.6 Nb–O (1.96 Å) bonds per nm², for the two new faces together.", "The slab is bare and stoichiometric. A learned potential (PET-OMat) chose its cut and starting positions, from which r²SCAN relaxed it, with its middle held. A reconstruction may have been missed.", "The remaining notes are on the crystal's structure and ground state.", "r²SCAN binds monovalent Cu in oxides too weakly against divalent Cu and the metal, by about 0.1 eV for each Cu atom in our test against measurement. So it makes Cu₂O unstable against CuO and Cu, though the real one is stable.", "r²SCAN puts Cu's and Ag's filled d levels too high, so such a compound's gap is typically 0.8 to 1.5 eV too narrow, and can close."], "structure": {"cell": {"a": 9.544, "b": 8.55, "c": 6.745, "beta": 90.47}, "sites": [["Cu", "4g", 0, 0.1536, 0], ["Cu", "4i", 0.2185, 0, 0.2057], ["Nb", "4h", 0, 0.2014, 0.5], ["Nb", "4i", 0.252, 0, 0.7297], ["O", "4i", 0.1287, 0, 0.4435], ["O", "4i", 0.3161, 0, 0.9803], ["O", "8j", 0.0956, 0.1635, 0.761], ["O", "8j", 0.131, 0.3381, 0.3913]], "relaxed_in": "r²SCAN", "starting_structure": "a measured one from the Crystallography Open Database", "slab": {"atoms": 60, "thickness_A": 19.1, "surface_cell": {"a": 6.41, "b": 6.75, "gamma": 90.4}}}, "values": {"surface_energy_J_per_m2": 0.6, "ionisation_energy_eV": 6.29, "electron_affinity_eV": 5.06, "ionisation_energy_hse06_eV": 7.04, "electron_affinity_hse06_eV": 4.83, "gap_at_face_eV": 1.23, "tensile_surface_stress_averaged_over_directions_N_per_m": 0.6, "outer_atoms_move_out_from_slab_middle_A": {"O": 0.02}}, "ground_state": {"method": "r²SCAN", "program": "dft", "energy_above_hull_meV_per_atom": 32, "magnetic_order": "none"}, "notes_on_the_results": {"notes": ["Another cut of this face gives 0.63 J/m²."]}, "run_times": {"this_property": ["The learned potential PET-OMat, screening and relaxations of candidate slabs, 4 runs: from 3.0 min (at most 128 atoms, 1 face) to 17 min (at most 128 atoms, 14 faces) on 16 vCPUs, summing to 30 min.", "r²SCAN relaxation in a fixed cell, 7 runs (cell with vacuum): from 98 s (40 atoms, 9 k-points, 7 steps) to 23 min (120 atoms, 4 k-points, 12 steps) on 16 vCPUs (AMD EPYC), summing to 45 min.", "r²SCAN single point, 11 runs: from 10 s (40 atoms, 36 k-points) to 2.4 min (120 atoms, 9 k-points, cell with vacuum) on 16 vCPUs, summing to 10 min.", "r²SCAN single point, 3 runs: from 13 s (20 atoms, 48 k-points) to 40 s (40 atoms, 4 k-points, cell with vacuum) on 4 vCPUs (AMD EPYC), summing to 84 s.", "r²SCAN single point with band energies, 3 runs (cell with vacuum): from 97 s (60 atoms, 12 k-points, bands at 20 k-points) to 7.8 min (120 atoms, 9 k-points, bands at 14 k-points) on 16 vCPUs (AMD EPYC), summing to 12 min.", "r²SCAN single point with band energies, 2 runs (20 atoms, bands at 1 k-point): 9 s (30 k-points) and 27 s (75 k-points) on 4 vCPUs (AMD EPYC).", "HSE06 single point with band energies (20 atoms, 75 k-points, bands at 5 k-points): 3.8 min on 16 vCPUs (Intel Xeon).", "HSE06 single point, 2 runs (40 atoms, cell with vacuum): 6.8 min (4 k-points) and 16 min (9 k-points) on 16 vCPUs (AMD EPYC).", "HSE06 single point (80 atoms, 4 k-points, cell with vacuum): 2.2 h on 32 vCPUs (AMD EPYC).", "Together these used 105 vCPU-hours.", "These runs were for 4 cuts of its faces together."]}}